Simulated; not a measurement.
{"molecule": "Zr(NMe2)2", "what": "The cross section and rate for the ionisation of bis(dimethylamido)zirconium by electrons, with its polarisability, in the gas", "formula": "C4H12N2Zr", "ligands": {"NMe2": "dimethylamido"}, "about": "Each species is calculated as one molecule in vacuum, in its lowest form found. Molecules are chosen to fill series, and some have never been made.", "series": ["The ions of M(NMe2)2, in the gas", "The ions of Zr(NMe2)X, in the gas", "The ions of ZrX2, in the gas", "The ions of ZrCp₂₋ₙ(NMe2)ₙ, in the gas", "The ions of ZrFₙ(NMe2)2, in the gas", "The ions of ZrF₂₋ₙ(NMe2)ₙ, in the gas", "The ions of ZrClₙ(NMe2)2, in the gas", "The ions of ZrCl₂₋ₙ(NMe2)ₙ, in the gas", "The ions of Zr(NH2)ₙ(NMe2)2, in the gas", "The ions of Zr(NH2)₂₋ₙ(NMe2)ₙ, in the gas", "The ions of Zr(NMe2)ₙ, in the gas", "The ions of Zr(NMe2)2(OH)ₙ, in the gas", "The ions of Zr(NMe2)₂₋ₙ(OH)ₙ, in the gas"], "method": {"structure": "The lowest form found of the neutral, a singlet, from starts that the learned potential OrbMol-v2 proposed. It was relaxed in ωB97X-D3(BJ), in PySCF.", "cross_section": "The binary-encounter-Bethe (BEB) model of Kim and Rudd (Phys. Rev. A 50, 3954), a formula with no fitted constant, on the binding and kinetic energies of Hartree–Fock orbitals from PySCF 2.15.1. Those are in def2-TZVP. The level with the largest share (96%) of the orbital that ωB97X-D3(BJ)'s ion lacks is moved to ωB97M-V's vertical ionisation energy, as is any that lies above that, and the others keep Hartree–Fock's energies, which are often too deep. The rates depend strongly on those levels, so they're rougher than the peak. It's the total over all the ions that a collision gives, but leaves out excitation followed by autoionisation. Orbitals of like energies are listed together. Atoms beyond Ne have that basis uncontracted, and SBKJC core potentials, after Huo and Kim (Chem. Phys. Lett. 319, 576). Ionisation from those cores is left out.", "on_G₀W₀'s_levels": "The same sum, on ωB97X-D3(BJ)'s orbitals in that basis, with their binding energies from PySCF's G₀W₀ (density-fitted, by analytic continuation), and with no level moved. Each estimates a band of the photoelectron spectrum, without spin–orbit coupling, though beyond about 20 eV a real band often breaks up into satellites. Levels that DFT puts deeper than 40 eV only keep DFT's energies, and are marked so. A level's make-up is Löwdin's, in the free atoms' orbitals. Each spin has levels of its own, which only roughly stand for the ion's multiplets.", "dipole_and_polarisability": "ωB97M-V without its VV10 term, in PySCF, with all electrons in x2c-TZVPPall and diffuse functions. The polarisability is the electronic part alone, from the dipole in small static fields."}, "checks_against_measurements": ["On 1 measured peak cross section of a transition metal's compound, BEB on Hartree–Fock's levels is off by 0.30 Å² (2.0%), but that is too few to judge. BEB on G₀W₀'s levels is off by 9.7%.", "The rates, and the cross sections away from the peak, aren't checked.", "On 23 measured first photoelectron bands of transition metals' compounds (mostly closed shells), G₀W₀ is off by a mean of 0.25 eV (2.6%) and at most 0.7 eV, which passes the limit of 5% that was set beforehand. Their deeper levels aren't checked.", "On 16 measured polarisabilities (of hydrides, halides, three metallocenes and OsO4), ωB97M-V is off by a mean of 0.31 Å³ (3.6%), which passes the limit of 6% that was set beforehand, as do its trends. It had no case like this one, so this counts as unchecked."], "doubts": ["Some of these results are doubtful; see the notes after them."], "vertical_ionisation_energy_eV": {"ωB97M-V": 5.64, "PBE0-D3(BJ)": 5.56, "r²SCAN-D4": 5.54, "B2GP-PLYP-D3(BJ)": 5.6, "CCSD(T)": 5.65}, "Hartree–Fock_orbitals_[binding_eV,kinetic_eV,electrons]": [[6.0, 18.0, 1, "moved to the ionisation energy"], [6.8, 26.0, 1], [9.1, 38.5, 1], [9.4, 39.0, 2], [9.7, 39.2, 1], [12.2, 42.6, 3], [12.4, 42.6, 1], [14.0, 33.4, 4], [14.7, 27.3, 4], [16.3, 33.8, 4], [16.7, 29.1, 2], [16.8, 26.0, 4], [17.3, 28.5, 2], [22.3, 40.1, 4], [25.9, 36.7, 4], [31.8, 47.3, 4], [39.4, 42.0, 1], [40.8, 40.3, 5], [67.8, 27.6, 2], [306.2, 436.0, 8], [422.4, 601.9, 4]], "BEB_cross_section_Å²": {"8 eV": 1.11, "10 eV": 2.22, "12 eV": 3.51, "15 eV": 5.54, "20 eV": 9.67, "30 eV": 15.6, "50 eV": 20.2, "70 eV": 21.1, "100 eV": 20.3, "200 eV": 16.0, "500 eV": 9.31, "1000 eV": 5.63}, "its_peak": {"eV": 70, "Å²": 21.1}, "BEB_rate_coefficient_for_Maxwellian_electrons_m³_per_s": {"kT = 2 eV": {"value": 2.8e-15, "with_the_methods'_highest_and_lowest_ionisation_energies": [2.7e-15, 2.9e-15]}, "kT = 3 eV": {"value": 1.1e-14, "with_the_methods'_highest_and_lowest_ionisation_energies": [1.1e-14, 1.2e-14]}, "kT = 5 eV": {"value": 4.5e-14, "with_the_methods'_highest_and_lowest_ionisation_energies": [4.5e-14, 4.6e-14]}, "kT = 10 eV": {"value": 1.8e-13, "with_the_methods'_highest_and_lowest_ionisation_energies": [1.7e-13, 1.8e-13]}}, "on_G₀W₀'s_levels": {"G₀W₀_levels_[binding_eV,kinetic_eV,electrons,make-up]": [[5.6, 21.7, 2, "49% Zr 4d, 44% Zr 5s"], [8.3, 40.4, 2, "70% N 2p"], [8.7, 39.4, 2, "58% N 2p"], [11.1, 44.3, 4, "44% N 2p"], [13.2, 33.8, 4, "52% C 2p, 33% H 1s"], [13.9, 28.0, 4, "59% C 2p, 38% H 1s"], [15.1, 35.0, 4, "48% C 2p, 28% N 2p"], [15.4, 26.4, 4, "52% C 2p, 26% H 1s"], [15.4, 29.2, 2, "52% C 2p, 26% H 1s"], [15.9, 28.7, 2, "47% C 2p, 23% H 1s"], [19.8, 41.1, 4, "32% H 1s, 22% C 2p"], [22.9, 38.0, 4, "48% C 2s, 31% H 1s"], [27.0, 47.9, 4, "40% N 2s, 27% C 2s"], [35.7, 40.5, 6, "96% Zr 4p"], [59.8, 27.8, 2, "97% Zr 4s", "DFT's"], [280.2, 435.5, 8, "99% C 1s", "DFT's"], [391.5, 601.4, 4, "100% N 1s", "DFT's"]], "BEB_cross_section_Å²": {"8 eV": 1.63, "10 eV": 3.22, "12 eV": 4.86, "15 eV": 7.43, "20 eV": 12.4, "30 eV": 19.0, "50 eV": 23.9, "70 eV": 24.5, "100 eV": 23.4, "200 eV": 18.1, "500 eV": 10.5, "1000 eV": 6.3}, "its_peak": {"eV": 66, "Å²": 24.6}, "BEB_rate_coefficient_for_Maxwellian_electrons_m³_per_s": {"kT = 2 eV": 4e-15, "kT = 3 eV": 1.6e-14, "kT = 5 eV": 6e-14, "kT = 10 eV": 2.2e-13}, "agreement": "Its first level, at 5.54 eV, is 2% below ωB97M-V's vertical ionisation energy without its spin–orbit shift. Its peak is 16% above that on Hartree–Fock's levels, and its rate at kT = 3 eV is 39% above theirs."}, "in_ωB97M-V": {"dipole_moment_D": 0.54, "mean_polarisability_Å³": 23.5}, "atoms_in_ωB97X-D3(BJ)_Å": "Zr 0.000 0.000 0.000; C -1.795 2.637 -0.391; N -1.459 1.359 0.191; C -2.405 0.896 1.192; H -1.838 3.436 0.374; H -2.777 2.608 -0.902; H -1.036 2.924 -1.136; H -3.421 0.756 0.777; H -2.472 1.584 2.056; H -2.091 -0.090 1.598; C 2.004 1.156 -2.230; N 1.543 0.188 -1.263; C 2.397 -0.981 -1.141; H 3.009 1.544 -1.973; H 2.063 0.722 -3.247; H 1.312 2.012 -2.267; H 1.986 -1.688 -0.388; H 2.477 -1.545 -2.090; H 3.419 -0.722 -0.803", "notes_on_the_results": {"doubts": ["The methods disagree on the spin of Zr(NMe2)2: the triplet is lower in r²SCAN-D4, by up to 0.03 eV. The relaxed Zr(NMe2)2 is taken as the singlet in every method.", "In ωB97M-V, Zr(NMe2)2 is a mixture of spins (⟨S²⟩ is 0.52, against 0.00 for a pure singlet), and no energy is corrected for that."]}, "run_times": ["ωB97X-D3(BJ) relaxations of a neutral species, with its vibrations, and its single points in four functionals and with spin–orbit coupling, and its ions at that structure, its Hartree–Fock orbitals and its dipole in small fields, in PySCF (19 atoms): 1,417 s on 8 vCPUs (AMD EPYC).", "ωB97X-D3(BJ) single points of a neutral and its cation, with the neutral's Hartree–Fock orbitals and G0W0 levels, in PySCF (19 atoms): 605 s on 8 vCPUs (AMD EPYC)."]}